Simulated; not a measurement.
{"formula": "Ca2GeO4", "space_group": "Pnma", "property": "point defect", "of": {"defect": "Ho on Ca's site", "site": ["Ca", "4c", 0.2204, 0.25, 0.4922]}, "method": {"name": "r²SCAN supercell at one k-point, searched from several starting structures in PBEsol, relaxed in VASP, given its energies by single points in our DFT code, corrected for its size, and set against HSE06's band edges, with VASP's changes of energy in a larger supercell of 280 atoms, with the 4f electrons of Ho held in the core, as many as Ho³⁺ has", "program": "VASP 6.6.1 for the supercells' structures, with our DFT code for their energies, our DFT code for the band edges and the permittivity, and pydefect 0.10.1 for the correction", "known_error": "This sort of defect wasn't checked systematically, but donors' levels deeper than 0.1 eV were 0.4 eV from measured ones on average, and anion vacancies' 0.6 eV; any level at which the 4f shell of Ho gains or loses an electron is missing, and so is any charge that needs one; formation energies were 0.5 eV off for Schottky and Frenkel pairs, nearly all in halides, and a like calculation of neutral oxygen vacancies was 0.8 eV off; those tests had no larger supercell. All those tests but the oxygen vacancies' had VASP's energies for the supercells, and not our DFT code's. The cells weren't relaxed again in our DFT code, which would usually change the energies only slightly."}, "notes": ["Only the nearest neighbours are listed, so longer bonds may be left out. An element's sites are numbered in the order in which the structure lists them. HSE06 often makes so wide a gap too narrow, by a few tenths of an eV or, in the widest, by over 2 eV, so levels may lie further from one edge or both than is given, and one just inside the true gap may be missed. The edges' error also passes into the formation energies of charged states, and of those with a shallow or localised carrier.", "The remaining notes are on the crystal's structure and ground state.", "The gap in r²SCAN is typically 20 to 30% too narrow, by our tests."], "caution": "Some of these results are doubtful; see the notes after them.", "structure": {"cell": {"a": 11.388, "b": 6.778, "c": 5.238}, "sites": [["Ca", "4a", 0, 0, 0], ["Ca", "4c", 0.2204, 0.25, 0.4922], ["Ge", "4c", 0.4039, 0.25, 0.9303], ["O", "4c", 0.0461, 0.25, 0.7124], ["O", "4c", 0.4072, 0.25, 0.2634], ["O", "8d", 0.1637, 0.5438, 0.2837]], "relaxed_in": "r²SCAN", "starting_structure": "a measured one from the Crystallography Open Database"}, "values": {"host_band_gap_eV": 5.46, "stable_charges": [1, 0], "further_charges_may_be_stable": true, "transition_levels": [{"charges": "+1/0", "above_valence_band_eV": null, "below_conduction_band_eV": null}], "formation_energy_with_fermi_level_at_valence_band_top_eV": {"+1": -3.42, "0": null, "-1": 7.07}, "formation_energy_with_fermi_level_in_mid_gap_eV": -0.69, "growth_for_these_energies": {"favours_the_defect": "most", "chemical_potentials_from_elements_at_0_K_eV": {"Ho": -5.38, "Ca": -3.8}, "in_equilibrium_with": ["elemental Ge", "solid Ho₄GeO₈ (structure by analogy)"]}, "unpaired_electrons_outside_4f_shells": {"+1": 0, "0": 1}}, "ground_state": {"method": "r²SCAN", "program": "our DFT code", "energy_above_hull_meV_per_atom": 0, "magnetic_order": "none"}, "notes_on_the_results": {"notes": ["Charges from +1 to −1 were calculated, in a supercell of 112 atoms whose images lie 12.5 Å apart. There, at one mean-value k-point, away from Γ, VASP relaxed 31 defect structures with PBEsol, and then, with r²SCAN, the best at each charge that the defect held. A relaxation stops, often at its first step in the second functional, once it is predicted to gain under 4 meV more in the first or 8 meV in the second, and that gain is counted. One that runs out of steps may have up to 50 meV left. The size correction (after Kumagai and Oba) uses a static permittivity of 7.6 to 8.1 by axis. Each of two sites of Ca had its own search through the charges. The numbers here are for the site Ca2, on which the defect costs least in r²SCAN, to within 0.05 eV, at a charge of 0.", "Aligned by the mean electrostatic potential, HSE06's valence-band top lies 0.79 eV below r²SCAN's, and its conduction-band bottom 0.34 eV above r²SCAN's, whose gap is 4.33 eV with the supercell's settings. Unless it is said below, a deep level stays put while those edges move, so its depth changes by that edge's shift.", "The formation energies and levels are from single points in our DFT code with r²SCAN, at the same k-point, on the structures that VASP relaxed: the perfect cell's and the defect's at charges of +1 and −1, and also as the trapped electron distorts it. The elements' energies are our DFT code's too, as the chemical potentials are. The structures, the spins, the orbitals that decide which states count, the changes in the larger supercell and the relaxation that follows a capture are VASP's. So are r²SCAN's own gap and band edges above. Any other structure's energy is VASP's, plus the two codes' difference at the nearest of those charges. Our DFT code holds the 4f electrons of Ho in the core too, with an f projector that was set by agreement with VASP.", "With r²SCAN, VASP also relaxed the states that are stable or nearly so in a larger supercell, of 280 atoms whose images lie 16.9 Å apart, and corrected them likewise. That changed their energies by 0.00 eV at +1, +0.02 eV at 0 with the electron trapped and +0.07 eV at −1. The results include those changes, while the structures, the relaxation that follows a capture and any other state's energy are the first cell's. Counting from the valence-band top, the first cell alone gave (+1/0) at 4.92 eV. Not all of that is settled.", "It isn't known whether the defect can turn negative.", "At a charge of +1, it has 6 O at 2.22 to 2.34 Å, where Ca had 6 O at 2.30 to 2.46 Å. At a charge of 0 the defect has the localised electron. 34% of its orbital is on one Ge, with 54% in all on three O nearby. The Ge's 4 bonds to O, of 1.75 to 1.80 Å, lengthen by between 0.08 and 0.14 Å. The Ge moves 0.26 Å relative to those neighbours.", "At a charge of −1 it or the atoms near it can rearrange, but the best such structure that was found misses being stable by 0.09 eV where it comes nearest: it has 6 O at 2.23 to 2.37 Å, where Ca had 6 O at 2.30 to 2.46 Å.", "The following capture's numbers are only for information, and aren't settled, since the energy of one of its two charges isn't. At a charge of 0 the defect can capture a hole from the valence-band top, which frees 4.93 eV. The atoms then move, by 3.4 amu^½ Å in mass-weighted distance, and give 2.04 eV to phonons, so the emission peaks at 2.89 eV. Of that relaxation, 0.33 eV is the correction for the cell's size, mostly for the ions' polarisation beyond it. The motion and its forces are only those within the cell. By the forces that set off that motion, the phonons' mean energy is 58 meV, and so the Huang–Rhys factor is 35. That makes the band 0.81 eV wide at half its height in the cold, and 0.90 eV at 300 K. The two states' parabolas cross 1.0 eV up, which is the classical barrier to capture without light. Any error in HSE06's gap passes into these energies.", "The 4f electrons of Ho are held in the core, so any band edge, level or trapping that they would bring is left out. At a charge of −1 the extra electrons spread widely from each of the search's usual starting structures that settled in PBEsol, whose conduction band lies too low. So four distorted starting structures were relaxed again at a k-point where that band lies 0.62 eV higher. The lowest structure that kept those electrons localised was relaxed in r²SCAN at the usual k-point, and kept them there too.", "The levels on the other site are only for information, and are from r²SCAN's energies in the first supercell, counted from HSE06's valence-band top. On Ca1 it costs 0.35 eV more in mid-gap, and has (+1/0) at 4.71 eV; (0/−1) unsettled at 4.95 eV.", "At a charge of 0 the electron is loosely trapped. In our tests such ones came out up to 1.1 eV deeper than in HSE06, so that charge's energy and levels aren't settled.", "These numbers aren't settled, and are only for information. With the Fermi level at the valence-band top, the formation energy came out at 1.52 eV at a charge of 0. A localised carrier's energy is from an orbital of the distorted cell without it, and moves with its band edge from r²SCAN to HSE06. Counted from the valence-band top, the runs put the level (+1/0) at 4.93 eV.", "O₂ is taken as no richer than at 1000 K and 1 bar, and all else is at 0 K. With the Fermi level less than 3.42 eV above the valence-band top its energy is below zero, so it would form until it had pushed the Fermi level back.", "The remaining notes are on the crystal's structure and ground state.", "Learned potentials relaxed some other structures of this formula and put them higher, and DFT didn't calculate them, so one may still be lower."]}, "run_times": {"this_property": ["Our DFT code, r²SCAN single point, 2 runs: 15 s (28 atoms, 24 k-points) and 2.4 min (112 atoms, 1 k-point) on 4 vCPUs.", "Our DFT code, r²SCAN single point, 3 runs (112 atoms, 1 k-point, charged cell): 39 to 40 s each on 16 vCPUs (Intel Xeon), summing to 2.0 min.", "Our DFT code, HSE06 single point with band energies (28 atoms, 18 k-points, bands at 6 k-points): 3.6 min on 16 vCPUs (AMD EPYC).", "Our DFT code, r²SCAN single point with band energies (28 atoms, 64 k-points, bands at 4 k-points): 23 s on 16 vCPUs (AMD EPYC).", "Our DFT code, r²SCAN single point with band energies (28 atoms, 64 k-points, bands at 14 k-points): 40 s on 4 vCPUs (Intel Xeon).", "Our DFT code, r²SCAN DFPT Γ-point phonons, permittivity and Born charges with their ground state (28 atoms, 24 k-points, further k-points of its own for the field's response): 71 s on 16 vCPUs (AMD EPYC).", "pydefect, finite-size charge corrections, 47 runs: 2 to 4 s each on 4 vCPUs (AMD EPYC), summing to 2.1 min.", "Its runs, timed or not, include those on the perfect crystal, and any on an element, but not those behind its hull of competing phases."]}}